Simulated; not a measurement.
{"formula": "TaV3Ga2C2", "space_group": "P3m1", "property": "electric field gradients and quadrupole couplings", "method": {"name": "r²SCAN", "program": "dft", "known_error": "In our tests on 74 crystals, none a known magnet or with a U, 83 quadrupole couplings lay typically 10% from the measured ones, but small ones can be far off, and in four salts with nearly degenerate d orbitals Fe's Mössbauer splittings were mostly 1.6 to 3 times too large."}, "notes": ["The gradients are for atoms at rest. Vzz is the tensor's principal value of largest size. A coupling is the size of eQVzz/h, for the isotope's tabulated quadrupole moment Q (Stone, IAEA, INDC(NDS)-0833, 2021). A site's number counts its element's sites in the structure's order.", "Spin–orbit coupling is left out, which can move the gradients at and beside Ta. In our tests it moved some heavy elements' by next to nothing, and Bi's in Bi₂Se₃ by over half.", "The gradients are those of the magnetic state, whose order, uneven filling of the orbitals or slight distortion can give a site a gradient or an asymmetry that the structure's symmetry forbids. Where it makes a site's atoms differ, the largest is given. An NQR line leaves out the hyperfine field of that order, which would split it."], "caution": "The crystal's structure or ground state is in some doubt; see the notes after the results.", "structure": {"cell": {"a": 2.979, "c": 12.955}, "sites": [["Ta", "1a", 0, 0, 0], ["V", "1a", 0, 0, 0.3316], ["V", "1b", "1/3", "2/3", 0.4969], ["V", "1b", "1/3", "2/3", 0.8177], ["Ga", "1a", 0, 0, 0.6572], ["Ga", "1b", "1/3", "2/3", 0.1724], ["C", "1c", "2/3", "1/3", 0.4143], ["C", "1c", "2/3", "1/3", 0.8985]], "relaxed_in": "r²SCAN", "starting_structure": "a calculated one, made by putting other elements into a structure from the Materials Project or the Crystallography Open Database and relaxing it with the learned potential PET-OMat"}, "values": {"sites": {"Ta": {"Vzz_1e21_V_per_m2": 15.1, "asymmetry": 0.0, "isotope": "181Ta", "quadrupole_coupling_size_MHz": 1159, "highest_NQR_line_MHz": 248}, "V1": {"Vzz_1e21_V_per_m2": 0.59, "asymmetry": 0.0, "isotope": "51V", "quadrupole_coupling_size_MHz": 0.739, "highest_NQR_line_MHz": 0.158}, "V2": {"Vzz_1e21_V_per_m2": 0.78, "asymmetry": 0.0, "isotope": "51V", "quadrupole_coupling_size_MHz": 0.984, "highest_NQR_line_MHz": 0.211}, "V3": {"Vzz_1e21_V_per_m2": 0.81, "asymmetry": 0.0, "isotope": "51V", "quadrupole_coupling_size_MHz": 1.02, "highest_NQR_line_MHz": 0.22}, "Ga1": {"Vzz_1e21_V_per_m2": -13.1, "asymmetry": 0.0, "Vzz_axis": "along c", "isotope": "69Ga", "quadrupole_coupling_size_MHz": 54.2, "highest_NQR_line_MHz": 27.1}, "Ga2": {"Vzz_1e21_V_per_m2": -12.6, "asymmetry": 0.0, "Vzz_axis": "along c", "isotope": "69Ga", "quadrupole_coupling_size_MHz": 52.3, "highest_NQR_line_MHz": 26.1}, "C1": {"Vzz_1e21_V_per_m2": 0.07, "asymmetry": 0.0}, "C2": {"Vzz_1e21_V_per_m2": 0.27, "asymmetry": 0.0}}}, "ground_state": {"method": "r²SCAN", "program": "dft", "energy_above_hull_meV_per_atom": 19, "magnetic_order": "ferromagnetic", "kind_of_order_is_decided_in_this_method": false}, "notes_on_the_results": {"notes": ["By Löwdin's projections, Ga1's p orbital along the axis of Vzz holds 1.02 electrons, and the two across it 0.67 each on average; Ga2's p orbital along the axis of Vzz holds 1.01 electrons, and the two across it 0.67 each on average. These counts move charge from anions to cations, so they compare only between sites with like neighbours, and to about 0.03 electron. In our tests such counts followed large changes of a gradient, but not always those of about 10%.", "At Ta, V1, V2, V3, C1 and C2, a coarser mesh of k-points may change the gradient by up to a quarter, or by 0.04 × 10²¹ V/m² where it is small.", "The remaining notes are on the crystal's structure and ground state.", "The magnetic order is undecided, since the lowest states are too close to rank with confidence. DFT often gives a metal weak moments that the real one lacks, so this one's may not be real."]}, "run_times": {"this_property": ["r²SCAN single point with electric field gradients, 2 runs (8 atoms, spin-polarised): 99 s (1,764 k-points) and 2.1 min (4,500 k-points) on 16 vCPUs (AMD EPYC).", "r²SCAN single point (8 atoms, 1,156 k-points, spin-polarised): 50 s on 16 vCPUs (AMD EPYC).", "Together these used 73 vCPU-minutes."]}}